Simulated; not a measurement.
{"material": "amorphous C₅₅Si₃₃N₁₂ at 2.682 g/cm³", "nominal_atomic_percent": {"C": 55.0, "N": 12.0, "Si": 33.0}, "how_its_cells_were_made": "Learned potentials (NEPs) cooled 6 melts of about 100 atoms (starting temperature 3900 to 4200 K) at 8.5 to 36 K/ps, at the stated density. Of several coolings of each, the amorphous one of lowest energy was annealed by the learned potential PET-MAD. The amorphous ones were 6 from NEP89. VASP, in r²SCAN+rVV10 without spin, then relaxed each glass's atoms at 0 K. Springs hindered gas molecules from forming while it was hot. The density is an input. So fast a quench leaves far more dangling bonds than a real film has, and the composition may really crystallise or unmix.", "cell": "Number 6 of 6. One cell's values scatter about the glass's.", "atoms_in_the_cell": {"C": 55, "N": 12, "Si": 33}, "structure": {"method": "A learned potential's quench, last relaxed in r²SCAN+rVV10 by our DFT code.", "cubic_cell_side_angstrom": 10.282, "positions_angstrom": {"C": [[6.67, 8.23, 2.0], [4.36, 5.87, 8.31], [9.24, 10.21, 0.84], [9.45, 3.81, 2.87], [0.32, 2.62, 9.15], [6.09, 3.04, 7.41], [4.2, 7.03, 6.09], [2.79, 5.08, 6.59], [3.89, 8.12, 9.5], [10.14, 5.41, 0.04], [0.23, 3.54, 1.95], [4.91, 6.72, 7.28], [3.56, 4.83, 7.71], [5.86, 8.59, 5.03], [3.96, 9.39, 8.94], [2.57, 7.61, 9.31], [0.42, 0.71, 3.13], [7.62, 6.04, 4.16], [7.03, 6.05, 8.41], [8.63, 7.71, 9.55], [1.18, 3.39, 9.88], [3.66, 4.02, 1.37], [6.3, 9.17, 6.3], [0.49, 8.61, 8.51], [4.28, 1.6, 3.3], [8.51, 3.9, 9.26], [2.21, 1.4, 1.17], [10.22, 0.21, 5.93], [8.14, 6.33, 9.19], [2.74, 9.66, 8.22], [1.93, 6.62, 10.07], [6.43, 0.26, 6.39], [7.59, 1.99, 2.45], [5.9, 1.16, 5.37], [6.76, 8.35, 7.38], [9.17, 2.69, 9.35], [4.67, 7.23, 0.04], [1.88, 8.58, 8.52], [6.3, 7.05, 7.64], [2.01, 8.9, 1.7], [0.53, 6.6, 9.93], [5.31, 0.83, 0.81], [4.8, 5.99, 9.75], [8.94, 5.19, 9.64], [0.55, 1.65, 8.03], [8.18, 3.28, 2.86], [0.67, 4.33, 0.71], [4.88, 7.63, 4.92], [2.86, 6.38, 5.84], [8.76, 6.62, 4.67], [4.61, 6.98, 3.59], [9.88, 5.91, 5.21], [10.11, 7.67, 9.28], [3.34, 9.18, 1.82], [3.6, 1.96, 8.92]], "N": [[9.63, 7.74, 2.22], [0.69, 3.14, 5.37], [2.75, 10.18, 5.04], [3.05, 4.18, 4.14], [0.77, 8.27, 4.26], [8.47, 2.98, 5.67], [6.16, 3.51, 10.21], [1.94, 6.17, 2.68], [8.36, 9.65, 3.75], [6.25, 5.24, 2.05], [3.23, 2.26, 6.33], [5.76, 3.7, 4.32]], "Si": [[1.13, 10.08, 4.65], [2.36, 1.17, 7.77], [2.25, 5.31, 1.19], [6.4, 6.7, 2.97], [1.25, 2.2, 2.51], [6.55, 1.2, 7.99], [2.83, 2.73, 0.1], [3.93, 1.05, 5.05], [3.12, 5.91, 3.93], [6.8, 4.15, 8.69], [6.67, 9.33, 3.52], [2.31, 3.61, 5.59], [9.27, 8.21, 3.88], [6.63, 2.85, 5.65], [6.99, 4.48, 3.45], [4.23, 3.08, 7.66], [0.89, 0.08, 1.36], [1.05, 7.62, 2.52], [5.25, 4.7, 0.74], [8.02, 9.14, 8.44], [1.01, 7.04, 5.61], [8.48, 8.41, 1.06], [6.64, 1.99, 0.72], [8.34, 1.04, 9.79], [9.62, 4.11, 4.83], [6.1, 1.2, 3.45], [9.96, 1.98, 6.24], [4.77, 7.99, 1.77], [10.02, 10.1, 7.65], [3.81, 0.68, 1.78], [4.24, 3.39, 3.24], [8.92, 0.61, 2.63], [4.85, 0.62, 9.38]]}}, "density": {"method": "It's an input.", "g_per_cm3": 2.68}, "pressure": {"method": "The static pressure at that density, in r²SCAN+rVV10 by our DFT code.", "known_error": "It was within 1.5 GPa of VASP's in 19 films. It depends on the quench, and isn't a prediction of a deposited film's stress.", "gpa": 0.6}, "thermal_conductivity": {"method": "Calculated by the harmonic theory of Allen and Feldman, in r²SCAN+rVV10 without spin, by our plane-wave PAW DFT code. That relaxed the cell's atoms again at its volume, to 0.003 eV/Å, and found its force constants by perturbation theory, at 500 eV and the k-point (¼, ¼, ¼). They were interpolated to 4×4×4 wavevectors. The long-ranged forces of the Born charges are left out in this cell, where the filled and empty levels at that k-point, which may be a defect's, lie within 0.5 eV, and the levels there are smeared by 0.05 eV. A mode's diffusivity sums its couplings to the others by the heat flux, and we gave that sum's delta function a Gaussian's standard deviation of 2 meV, which is four spacings of the lower half of the modes. The modes have Bose–Einstein statistics, and the structure is frozen at every temperature. Anharmonicity, the long free paths of sound waves, any electrons' heat and a film's interfaces are left out.", "known_error": "It failed its check, and can read far too low. For 17 films of silicon nitride, silicon and carbon at room temperature, it gave a median 0.7 of the measured value, and 0.4 to 1.0 for eight in ten. It told them apart no better than one constant does. Hydrogenated silicon came out at a third of the measured value, and a bulk diamond-like carbon at under a tenth. Three carbon films read 0.8 to 1.5 at room temperature, and 0.4 to 0.9 at 100 K.", "cautions": ["Some of these results are doubtful; see the notes after them."], "at_300_k_w_per_m_k": 1.21, "along_x_y_and_z_at_300_k_w_per_m_k": [1.29, 1.4, 0.946], "by_temperature_w_per_m_k": {"100 K": 0.476, "150 K": 0.757, "200 K": 0.963, "250 K": 1.11, "300 K": 1.21, "400 K": 1.34, "500 K": 1.42, "600 K": 1.46}, "notes_on_the_results": {"cautions": ["In this cell, halving or doubling the Gaussian changes the value at 100 K by 18%."]}}, "run_times": ["r²SCAN+rVV10 relaxation, perturbation theory and Allen–Feldman sums in our DFT code (100 atoms): 479 s on 16 vCPUs (AMD EPYC)."]}